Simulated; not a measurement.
{"series": "Core levels after adsorption of the hydrogen halides on bare Mo(110)", "what_changes": "the halogen", "about": "These values are gathered from the members' own records, and the series may have further members that aren't given here. A pair of members is compared in the methods that have both. The methods disagree on it if two put it in opposite orders, each by more than any stated margin, and it's otherwise too close to tell if one is within that margin. Signs are counted likewise. A percentage is null where the mean size is within the margin. Agreement between methods doesn't show that they're right.", "quantities": [{"quantity": "shift of the named atom's line from the free molecule's, in eV", "methods_and_checks": ["Plane-wave PAW DFT in VASP 6.6.1, as the difference of total energies with and without a core hole, corrected on a surface for the hole's periodic images. Each functional takes the same structure, which r²SCAN+rVV10 in our DFT code relaxed, mostly from a learned potential's proposal. Each element's binding energies are tied to one measured line, so the functionals' agreement on their size shows little, and it's their changes between members that test them. The runs have a frozen core, and on our test molecules r²SCAN's 2p shifts of Al, Si, P and S were on average 6 to 7% larger than all-electron PySCF's, by up to 0.6 eV, and some metals' were off by as large a share or more. A small shift whose initial- and final-state parts nearly cancel can be off by a larger one. A member with unlike atoms of an element gives the sort that its note names. Unless the quantity names an element, that atom can be of another element from one member to the next, as the one that binds comes first. Outside metals each face has its own zero, its vacuum level, so a change of binding energy between faces includes that of their potentials, and spectra wouldn't show it as it stands. Members can differ in their site and coverage, and their own records have the known errors."], "members": [{"member": "HF", "note": "1s of F in HF, bonded to H, and to Mo of the surface; counted from free HF's F bonded to H; its sort is unchecked against measurements", "r²SCAN": -3.57, "RPBE": -3.83, "PBEsol": -3.53}, {"member": "HCl", "note": "2p3/2 of Cl in HCl, bonded to H, and to Mo of the surface; counted from free HCl's Cl bonded to H", "r²SCAN": -2.0, "RPBE": -2.25, "PBEsol": -1.99}, {"member": "HBr", "note": "3d5/2 of Br in HBr, bonded to H, and to 2 Mo of the surface; counted from free HBr's Br bonded to H", "r²SCAN": -1.72, "RPBE": -1.94, "PBEsol": -1.66}, {"member": "HI", "note": "3d5/2 of I in HI, bonded to H, and to 2 Mo of the surface; counted from free HI's I bonded to H; its sort is unchecked against measurements", "r²SCAN": -1.94, "RPBE": -2.17, "PBEsol": -1.88}], "agreement": {"margin": 0.1, "all methods": {"on_each_member's_sign": {"agree": 4, "disagree": 0}, "on_each_pair's_order": {"agree": 5, "disagree": 0, "too_close_to_tell": 1}}, "RPBE against r²SCAN": {"on_each_member's_sign": {"agree": 4, "disagree": 0}, "on_each_pair's_order": {"agree": 5, "disagree": 0, "too_close_to_tell": 1}, "mean_difference": -0.24, "mean_absolute_difference_as_percent_of_the_mean_size": 10.4, "mean_absolute_difference_in_changes_between_members_as_percent_of_their_mean_size": 2.5}, "PBEsol against r²SCAN": {"on_each_member's_sign": {"agree": 4, "disagree": 0}, "on_each_pair's_order": {"agree": 5, "disagree": 0, "too_close_to_tell": 1}, "mean_difference": 0.0425, "mean_absolute_difference_as_percent_of_the_mean_size": 1.8, "mean_absolute_difference_in_changes_between_members_as_percent_of_their_mean_size": 3.0}}}, {"quantity": "shift from the substrate's own line, of a surface atom that the species has changed, in eV", "methods_and_checks": ["Plane-wave PAW DFT in VASP 6.6.1, as the difference of total energies with and without a core hole, corrected on a surface for the hole's periodic images. Each functional takes the same structure, which r²SCAN+rVV10 in our DFT code relaxed, mostly from a learned potential's proposal. Each element's binding energies are tied to one measured line, so the functionals' agreement on their size shows little, and it's their changes between members that test them. The runs have a frozen core, and on our test molecules r²SCAN's 2p shifts of Al, Si, P and S were on average 6 to 7% larger than all-electron PySCF's, by up to 0.6 eV, and some metals' were off by as large a share or more. A small shift whose initial- and final-state parts nearly cancel can be off by a larger one. A member with unlike atoms of an element gives the sort that its note names. Unless the quantity names an element, that atom can be of another element from one member to the next, as the one that binds comes first. Outside metals each face has its own zero, its vacuum level, so a change of binding energy between faces includes that of their potentials, and spectra wouldn't show it as it stands. Members can differ in their site and coverage, and their own records have the known errors."], "members": [{"member": "HF", "note": "3d5/2 of surface Mo bonded to 10 Mo, and to F of the species; its sort is unchecked against measurements", "r²SCAN": -0.07, "RPBE": -0.1, "PBEsol": -0.08}, {"member": "HCl", "note": "3d5/2 of surface Mo bonded to 10 Mo, and to Cl of the species", "r²SCAN": -0.12, "RPBE": -0.15, "PBEsol": -0.14}, {"member": "HBr", "note": "3d5/2 of surface Mo bonded to 10 Mo, and to Br of the species", "r²SCAN": -0.17, "RPBE": -0.18, "PBEsol": -0.18}, {"member": "HI", "note": "3d5/2 of surface Mo bonded to 10 Mo, and to I of the species; its sort is unchecked against measurements", "r²SCAN": -0.19, "RPBE": -0.21, "PBEsol": -0.21}], "agreement": {"margin": 0.1, "all methods": {"on_each_member's_sign": {"agree": 3, "disagree": 0, "too_close_to_tell": 1}, "on_each_pair's_order": {"agree": 1, "disagree": 0, "too_close_to_tell": 5}}, "RPBE against r²SCAN": {"on_each_member's_sign": {"agree": 3, "disagree": 0, "too_close_to_tell": 1}, "on_each_pair's_order": {"agree": 1, "disagree": 0, "too_close_to_tell": 5}, "mean_difference": -0.0225, "mean_absolute_difference_as_percent_of_the_mean_size": 16.4, "mean_absolute_difference_in_changes_between_members_as_percent_of_their_mean_size": null}, "PBEsol against r²SCAN": {"on_each_member's_sign": {"agree": 3, "disagree": 0, "too_close_to_tell": 1}, "on_each_pair's_order": {"agree": 1, "disagree": 0, "too_close_to_tell": 5}, "mean_difference": -0.015, "mean_absolute_difference_as_percent_of_the_mean_size": 10.9, "mean_absolute_difference_in_changes_between_members_as_percent_of_their_mean_size": null}}}]}